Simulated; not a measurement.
{"formula": "Cd2B2O5", "space_group": "P-1", "property": "point defect", "of": {"defect": "Cd vacancy", "site": ["Cd", "2i", 0.2257, 0.3473, 0.0924]}, "method": {"name": "HSE06 supercell at one k-point, with the atoms held where r²SCAN left them after a search in PBEsol, and corrected for its size", "program": "VASP 6.6.1, with our DFT code for the band gap and the permittivities, and pydefect 0.10.1 for the correction", "known_error": "This sort of defect wasn't checked systematically, but donors' levels deeper than 0.1 eV were 0.3 eV from measured ones on average, and anion vacancies' 0.5 eV; it binds localised holes less deeply than our study in r²SCAN, by up to 2 eV in the widest gaps."}, "notes": ["At a charge of 0 or above, the vacancy's holes can bond the anions around it in many ways. So further starting structures brought those anions together, or moved one towards the empty site. The most promising new structures, if any, were also relaxed in r²SCAN, and count where it finds them clearly lower. A still lower one isn't ruled out.", "Only the nearest neighbours are listed, so longer bonds may be left out.", "The remaining notes are on the crystal's structure and ground state.", "The gap in r²SCAN is typically 20 to 30% too narrow, by our tests."], "caution": "Some of these results are doubtful; see the notes after them.", "structure": {"cell": {"a": 3.45, "b": 6.372, "c": 9.965, "alpha": 105.72, "beta": 90.78, "gamma": 91.82}, "sites": [["Cd", "2i", 0.2257, 0.3473, 0.0924], ["Cd", "2i", 0.2495, 0.7764, 0.6255], ["B", "2i", 0.3227, 0.8745, 0.1813], ["B", "2i", 0.3284, 0.3274, 0.656], ["O", "2i", 0.2007, 0.0802, 0.1981], ["O", "2i", 0.2569, 0.2922, 0.5177], ["O", "2i", 0.2713, 0.705, 0.0645], ["O", "2i", 0.2737, 0.524, 0.7495], ["O", "2i", 0.4767, 0.1527, 0.6999]], "relaxed_in": "r²SCAN", "starting_structure": "a measured one from the Crystallography Open Database"}, "values": {"host_band_gap_eV": 4.36, "stable_charges": null, "transition_levels": [{"charges": "+2/0", "above_valence_band_eV": null, "below_conduction_band_eV": null}, {"charges": "0/-2", "above_valence_band_eV": 1.37, "below_conduction_band_eV": 2.99}]}, "ground_state": {"method": "r²SCAN", "program": "our DFT code", "energy_above_hull_meV_per_atom": 0, "magnetic_order": "none"}, "notes_on_the_results": {"notes": ["Charges from +2 to −2 were calculated, in a supercell of 90 atoms whose images lie 9.5 Å apart. There, at one mean-value k-point, away from Γ, VASP relaxed 43 defect structures with PBEsol, and then, with r²SCAN, the best at each charge that the defect held. A relaxation stops, often at its first step in the second functional, once it is predicted to gain under 4 meV more in the first or 8 meV in the second, and that gain is counted. One that runs out of steps may have up to 50 meV left. The size correction (after Kumagai and Oba) uses a static permittivity of 7.3 to 11.0 by axis. Of two sites it is on the one that is lowest at a charge of −2, by 0.04 eV in PBEsol. Its other charges were started only there, and on another site its levels may differ.", "VASP then ran HSE06 on four of the defect's structures and on the perfect cell, with the atoms held. Those are the states that were stable in r²SCAN or might become so, and the hybrid hasn't tested any other charge. The valence-band top is the perfect cell's highest level, moved by r²SCAN's step from its k-point to the true top, and the gap of 4.4 eV is HSE06's by our DFT code.", "As the Fermi level rises through the gap, the defect's charge seems to go from +2 to 0, then −2. (+2/0) isn't settled: at a charge of +1, no state was found that holds its electron, but with a calculated band mass of 0.44 free-electron masses that would be bound too tightly for a hydrogen-like model. Whatever that state's energy, the charges +2 and 0 cross 0.30 eV above the valence-band top and 4.06 eV below the conduction-band bottom. The charge of 0 may not be stable at all, since the state at a charge of +1 may lie lower. (0/−2) lies 1.37 eV above the valence-band top and 2.99 eV below the conduction-band bottom. It takes more than one electron at once (negative U), and there the charge −1 lies 0.10 eV higher.", "Counting from the valence-band top, the study from r²SCAN's energies, in the same gap, has (+2/0) unsettled at 0.26 eV; (0/−1) unsettled at 0.64 eV; (−1/−2) at 1.96 eV. That study's energy at a charge of −1 isn't plain r²SCAN's, whose self-interaction tends to spread a carrier. The trapped hole's energy is taken from its orbital, as calculated in the same structure without that carrier.", "At a charge of −2, its 6 nearest O (at first 2.23 to 2.37 Å away) move by 0.1 to 0.3 Å outwards. At a charge of 0, its 6 nearest O (at first 2.23 to 2.37 Å away) move by up to 0.3 Å outwards and 0.3 Å inwards, and two O have formed a bond of 1.49 Å. At a charge of +2, one O atom nearby moves 2.1 Å, into the empty site, and then has 2 O at 1.42 to 1.50 Å, while 3 other O atoms move 1.1 to 1.6 Å towards the site.", "At a charge of +2, HSE06 leaves a force of 1.1 eV/Å, net of any in the perfect cell, on an atom, so that state might gain up to some tenths of an eV by relaxing. With self-interaction taken out, the study in r²SCAN traps a hole 1.96 eV from the valence-band top, at a charge of −1. Methods can differ by half an eV or more on such a carrier, even on one structure.", "HSE06 often makes so wide a gap too narrow, by a few tenths of an eV or, in the widest, by over 2 eV, so levels may lie further from one edge or both than is given, and one just inside the true gap may be missed."]}, "run_times": {"this_property": ["Our DFT code, r²SCAN single point (18 atoms, 48 k-points): 14 s on 4 vCPUs (Intel Xeon 6975P-C).", "Our DFT code, HSE06 single point with band energies (18 atoms, 30 k-points, bands at 1 k-point): 91 s on 16 vCPUs (Intel Xeon).", "Our DFT code, r²SCAN single point with band energies (18 atoms, 96 k-points, bands at 4 k-points): 32 s on 4 vCPUs (Intel Xeon 6975P-C).", "Our DFT code, r²SCAN DFPT Γ-point phonons, permittivity and Born charges with their ground state (18 atoms, 48 k-points, further k-points of its own for the field's response): 6 s on one H100 GPU.", "pydefect, finite-size charge corrections, 41 runs: 1 to 7 s each on 4 vCPUs, summing to 99 s.", "Its runs, timed or not, include those on the perfect crystal, and the semilocal search for the defect's structures."]}}